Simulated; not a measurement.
{"formula": "AgMn(PO4)2", "space_group": "P-1", "property": "magnetic ordering temperature, exchange couplings and magnons", "method": {"name": "r²SCAN+U (U = 1.7 eV on Mn) fit to collinear orders' energies, with a classical Monte Carlo", "program": "The DFT code and UppASD 6.0.2", "known_error": "On oxides and fluorides with a U it was mostly too low, and came within a quarter of the measured ordering temperature for 7 of 9 in our first test but only 1 of 11 in a second, where it gave 0.1 to 2 times the measured one, and it was far too high for a ferromagnetic iodide."}, "notes": ["The couplings are from the energies of collinear orders, with the relaxed crystal held. 14 runs were made, in cells of up to 24 atoms. The k-meshes have 120 to 128 points.", "The Curie–Weiss temperature is much rougher than an ordering temperature, and can have the wrong sign where couplings compete.", "A coupling's neighbours are the number of such pairs that an atom of its first site has, on average.", "With the same couplings, quantum spins S would have mean-field and Curie–Weiss temperatures (S + 1)/S times as large as these classical ones.", "With a U the couplings and magnons may still be too strong. Classical spins order too low, which can hide that in the temperature.", "The remaining notes are on the crystal's structure and ground state.", "r²SCAN+U can choose the wrong magnetic order, or give one to a crystal that really has none."], "caution": "Some of these results are doubtful; see the notes after them.", "structure": {"cell": {"a": 4.697, "b": 4.725, "c": 7.883, "alpha": 83.02, "beta": 83.57, "gamma": 60.62}, "sites": [["Ag", "1a", 0, 0, 0], ["Mn", "1h", 0.5, 0.5, 0.5], ["P", "2i", 0.1895, 0.1958, 0.2987], ["O", "2i", 0.1413, 0.5251, 0.6412], ["O", "2i", 0.2166, 0.8607, 0.3577], ["O", "2i", 0.2184, 0.2202, 0.1018], ["O", "2i", 0.4762, 0.2229, 0.3563]], "relaxed_in": "r²SCAN+U (U = 1.7 eV on Mn)", "starting_structure": "a calculated one from the Alexandria database"}, "values": {"curie_temperature_K": 127, "mean_field_temperature_K": 171, "curie_weiss_temperature_K": 171, "model_keeps_the_order": true, "magnon_bandwidth_meV": 80, "mean_spins_with_what_they_induce_μB": {"Mn": 2.0}, "chief_couplings": [{"pair": "Mn–Mn", "distance_Å": 4.7, "neighbours": 2, "J_meV": 6.31}, {"pair": "Mn–Mn", "distance_Å": 4.72, "neighbours": 2, "J_meV": -0.76}, {"pair": "Mn–Mn", "distance_Å": 4.76, "neighbours": 2, "J_meV": 4.33}, {"pair": "Mn–Mn", "distance_Å": 7.88, "neighbours": 2, "J_meV": 3.63}, {"pair": "Mn–Mn", "distance_Å": 8.68, "neighbours": 2, "J_meV": 5.65}, {"pair": "Mn–Mn", "distance_Å": 8.71, "neighbours": 2, "J_meV": -1.79}, {"pair": "Mn–Mn", "distance_Å": 9.16, "neighbours": 2, "J_meV": 4.73}]}, "ground_state": {"method": "r²SCAN+U", "program": "dft", "energy_above_hull_meV_per_atom": 72, "magnetic_order": "ferrimagnetic"}, "notes_on_the_results": {"notes": ["Some of its fitted couplings may be false, so none of these values can be relied on.", "They are fitted to E = −Σ J e·e over pairs of unit vectors, so a positive J favours parallel spins. There are 7 couplings, out to 9.2 Å, which take in those of longer bonds. The fit has no separate term for 3 bonds within that reach, the shortest at 8.13 Å, so their couplings are either missing or taken in by others. They have as many terms as there are energies, so nothing tests the fit. In this method it is a metal, whose couplings can reach much further than these cells show, so the fit is rougher than an insulator's.", "All of one atom's couplings add up to: Mn +44.2 meV.", "In the model this order is stable against every small turn, so no spiral, canting or other order lies lower.", "The order's stiffness depends on distant couplings, which stand in for all longer ones, so the Monte Carlo's figure is rough.", "The magnons are from linear spin-wave theory without anisotropy, and the stiffness D of ħω = Dq² is 222 meV Å², the geometric mean of three principal values that run from 74 to 890. That is an exchange stiffness A of 1.2 pJ/m. But the long waves depend too much on distant couplings for that to be given as a value. The higher magnons would be broadened by the electrons' spin flips.", "The fit has strong couplings of opposite signs at about 8.7 Å. They may stand in for a longer bond that it lacks, in which case its ordering temperature and magnons may be far off.", "The remaining notes are on the crystal's structure and ground state.", "The crystal's relaxation moved far from the starting structure.", "The crystal's relaxation began in space group R-3 with 12 atoms in the primitive cell, and didn't keep that symmetry.", "The crystal has moments on Ag, which has no U, and in our tests on such compounds so narrow a gap in r²SCAN+U was typically a seventh of HSE06's."]}, "run_times": {"this_property": ["r²SCAN+U single point, 14 runs (24 atoms, spin-polarised): from 22 s to 63 s (both of those: 120 k-points) on 16 vCPUs, summing to 7.7 min.", "UppASD, classical Heisenberg Monte Carlo temperature scan with the model's ground state and spin waves (1 spin and 7 couplings per cell, supercells of some thousands of spins): 21 s on 16 vCPUs (AMD EPYC).", "Together these used 2.1 vCPU-hours."]}}